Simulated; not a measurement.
{"formula": "Nb2Si", "space_group": "P-62m", "property": "orbital make-up of the electronic states", "method": {"name": "r²SCAN, with Löwdin's projections of the states", "program": "our DFT code", "known_error": "In our tests on 61 crystals, our DFT code and VASP agreed within 0.05 eV on a centre and 1 point on a share nine times in ten, but another choice of orbitals often changes a share by 10 to 60% of itself, and typically moves a centre by 0.1 eV, or by 0.3 for an early metal's d and 0.7 for a metal's p."}, "notes": ["Our DFT code projects the states on free atoms' orbitals, made orthogonal by Löwdin's method, and our own script averages over energy, so counts and shares are approximate.", "A shell's centre is the mean energy of the middle 80% of its filled states, over all its element's atoms, and its marks are the means around their 10% and 90% points. Its count includes its share of the bonds, so a formally empty shell has one too.", "Energies are from the Fermi level, and states are counted down to −17 eV. A shell may have gaps between its marks, so its centre is a mean and needn't be a level. Weight in a distant band can pull a mark far out, and the centre too.", "Densities of states are of both spins, and are converged to about 5%, except beside narrow peaks and in dips. Those at the Fermi level are averaged over about 0.1 eV, so beside a steep edge they take in its tail.", "The rest of the states lies in shells that aren't named, such as most elements' outer s, or in no orbital, as between the atoms. Most metals' empty p shells aren't projected on, so their neighbours' counts and shares take in part of that weight."], "values": {"filled_shells": {"Nb 4d": {"electrons_per_atom": 4.3, "centre_eV": -2.23, "lower_mark_eV": -5.4, "upper_mark_eV": -0.4}, "Si 3p": {"electrons_per_atom": 2.8, "centre_eV": -3.44, "lower_mark_eV": -5.1, "upper_mark_eV": -1.6}}, "states_at_the_fermi_level_per_eV_per_atom": 0.98, "mean_states_per_eV_per_atom_in_ranges_from_the_fermi_level": {"−1.5 to 0 eV": 0.75, "−0.3 to 0 eV": 0.97, "0 to 0.3 eV": 0.75, "0 to 1.5 eV": 0.53}, "shares_at_the_fermi_level_percent": {"Nb 4d": 88, "Si 3p": 7, "the rest": 5}, "states_at_the_fermi_level_per_eV_per_atom_of_its_element": {"Nb 4d": 1.29, "Si 3p": 0.21}}, "structure": {"cell": {"a": 7.068, "c": 3.424}, "sites": [["Nb", "3f", 0.4061, 0, 0], ["Nb", "3g", 0.7378, 0, 0.5], ["Si", "1a", 0, 0, 0], ["Si", "2d", "1/3", "2/3", 0.5]], "relaxed_in": "r²SCAN", "starting_structure": "a calculated one from the Open Quantum Materials Database"}, "ground_state": {"method": "r²SCAN", "program": "our DFT code", "energy_above_hull_meV_per_atom": 111, "magnetic_order": "none"}, "notes_on_the_results": {"notes": ["Within 1.5 eV of the Fermi level the density of states, per eV and atom and averaged over about 0.1 eV, is highest (1.29) at −1.30 eV. It stays above half of that from −2.33 to −1.07 eV, which reaches beyond those 1.5 eV. Within 1.5 eV of the Fermi level it is lowest (0.28) at +0.90 eV.", "The remaining notes are on the crystal's structure and ground state.", "Another structure of this formula, one built by analogy with a form of Ta₂Si, in space group I4/mcm, lies 86 meV per atom below the crystal."]}, "run_times": {"this_property": ["Our DFT code, r²SCAN single point with density of states (9 atoms, 360 k-points, 2,299-point k-mesh for the density of states): 15 s on 16 vCPUs (AMD EPYC)."]}}